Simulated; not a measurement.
{"molecule": "LuI2", "what": "How lutetium diiodide ionises, takes up an electron and breaks into ions, in the gas", "formula": "I2Lu", "about": "Each species is calculated as one molecule in vacuum, in its lowest form found. Molecules are chosen to fill series, and some have never been made.", "series": ["The ions of MI2, in the gas", "The ions of LuX2, in the gas", "The ions of LuIₙ, in the gas", "Ions by the loss of I from MI2, in the gas", "Ions by the loss of X from LuX2, in the gas", "Ions by the loss of I from LuIₙ, in the gas"], "method": {"program": "PySCF 2.15.1, with density fitting. Our own code converges most of its orbitals, by direct minimisation, moves the atoms, and does some of its sums in a faster order.", "structures": "Relaxed in ωB97X-D3(BJ) and def2-TZVP (def2-SVP on C and H past 12 atoms), with core potentials beyond Kr, and with diffuse s and p functions for an anion. Differences of its forces gave the harmonic vibrations. Hirshfeld's charges and spins rest on spherical, spin-restricted Hartree–Fock atoms in their ground configurations, with fractional fillings.", "search": "A neutral's shapes, conformers and spins were searched with the learned potential OrbMol-v2, and then with DFT. Each ion was relaxed in its likely spins, first in def2-SVP, from the neutral's structure, from forms that the potential proposed and, with up to 8 atoms, from stretched and bent ones. It's the lowest form that any start reached, even if its bonds changed. Other isomers weren't searched for, and may lie lower.", "energies": "Differences of single points on those structures, with all electrons and scalar relativity (X2C), in x2c-TZVPPall with diffuse s, p and d functions (on H, x2c-TZVPall with a diffuse s). Each electronic state is the lowest found in ωB97X-D3(BJ), and the other methods start from it. Open shells are unrestricted, and so is a singlet where that was found to lower it. The main method is ωB97M-V, whose VV10 term is added after convergence, and B2GP-PLYP is a double hybrid. Each species has the spin that is lowest in ωB97M-V, unless all three other functionals put another lower. PBE0, and r²SCAN more so, tend to spread a hole or an extra electron too widely, which makes such ions too stable. An anion counts only if it holds its electron, in ωB97M-V and at its own structure, since the energy of one that doesn't depends on the basis.", "CCSD(T)": "On BHandHLYP's determinant of the same state, in x2c-QZVPPall with diffuse s to f functions (on H, x2c-TZVPPall with diffuse s and p). The empty orbitals are cut to the natural ones with fillings over about 10⁻⁴, and MP2 adds the rest. The valence is correlated, with the outer core of groups 1 to 12 and the filled d shell of groups 13 and 14. It isn't extrapolated to a complete basis.", "shared_terms": "Every method's value includes the same spin–orbit shift, from two-component X2C with Boettger's screening, in a split-valence basis, with 30% exact and 70% non-collinear Slater exchange, whose spin part is scaled where a transition metal's spin would otherwise change. In tests that scaling itself lowered a state by up to 0.14 eV (2% of an ionisation energy), and which states had it isn't recorded. The shift can also miss much of a degenerate level's lowering, which matters most in small radicals of heavy metals. Adiabatic values and thresholds are for 0 K, with the same unscaled zero-point energies. Vertical ones have none. An affinity is positive where the anion lies below the neutral.", "neutrals_whose_search_was_refined_in_PBE0-D3(BJ)_in_dft": ["LuI2"]}, "checks_against_measurements": ["On 24 measured vertical ionisation energies of transition metals' compounds (d⁰ and d¹⁰ halides and oxides, metallocenes and two carbonyls), ωB97M-V is off by a mean of 0.22 eV (2.3%), which passes the limit of 5% that was set beforehand, as do its trends. It had no case like this one, so this counts as unchecked.", "On 23 measured adiabatic ionisation energies of transition metals' compounds (small oxides, carbonyls, Cp compounds and three monofluorides), ωB97M-V is off by a mean of 0.22 eV (2.9%), which passes the limit of 5% that was set beforehand, as do its trends. It had no case like this one, so this counts as unchecked.", "On 36 measured adiabatic electron affinities of transition metals' compounds (mostly oxides and carbonyls, with only two halides), ωB97M-V is off by a mean of 0.20 eV (9.8%), which passes the limit of 12% that was set beforehand, as do its trends. It had no case like this one, so this counts as unchecked.", "On 14 measured vertical detachment energies (two thirds of them of metal halides' closed-shell anions), ωB97M-V is off by a mean of 0.13 eV (2.7%), but that is too few to judge. It gave no value for 1 more. Its mean signed error is -2.0%, and its largest is 0.22 eV. Its differences between related molecules are 17% off, and 5 of the 5 that are clearly not zero have the right sign. The other methods' mean errors are PBE0-D3(BJ) 11.1% on 14, r²SCAN-D4 15.0% on 14, B2GP-PLYP-D3(BJ) 5.4% on 14, CCSD(T) 1.2% on 14.", "On 16 measured thresholds of dissociative ionisation (of halomethanes, three hydrides and three carbonyls), ωB97M-V is off by a mean of 0.25 eV (2.1%), which passes the limit of 3% that was set beforehand, as do its trends. It had no case like this one, so this counts as unchecked.", "Vertical affinities and the other thresholds have no check of their own."], "check_of_the_search": "120 of these molecules, of up to 25 atoms, were drawn at random and calculated again from other starts, with twice the search. Of 63 main-group ones, 59 kept their ionisation energies and adiabatic affinity within 0.05 eV (about 0.5% of an ionisation energy), and in 1 a value changed by over 0.2 eV or only one search found the ion. Of 57 with a transition metal, 54 kept their ionisation energies and adiabatic affinity within 0.05 eV (about 0.5% of an ionisation energy), and in none a value changed by over 0.2 eV or only one search found the ion.", "check_in_a_second_code": "Psi4 1.11 repeated ωB97M-V's single points for 56 small molecules drawn at random, from its own first guess and with no search for the electronic state. Of 99 adiabatic ionisation energies and affinities, 88 agree within 0.02 eV (about 0.2% of an ionisation energy, or 1% of an affinity), and 9 differ by over 0.1 eV. In 8 of those Psi4's total energies are the higher, as they would be if it stopped in a higher state. The median difference is 0.3 meV. ", "doubts": ["ωB97X-D3(BJ)'s bonds from iodine to heavy atoms are often 1 to 2% shorter than PBE0-D3(BJ)'s, and probably too short and stiff. We estimate that this lowers every method's vertical affinity and detachment energy by about 0.05 eV for each iodine, and by up to 0.3 eV (10 to 17%) in SnI4.", "Some of these results are doubtful; see the notes after them."], "ionisation": {"vertical_ionisation_energy": {"eV": {"ωB97M-V": 6.88, "PBE0-D3(BJ)": 6.89, "r²SCAN-D4": 6.87, "B2GP-PLYP-D3(BJ)": 6.84, "CCSD(T)": 6.78}, "agreement": "They agree on its sign, and span 0.11 eV (2% of ωB97M-V's).", "of_which_eV": {"spin–orbit": -0.01}}, "adiabatic_ionisation_energy": {"eV": {"ωB97M-V": 6.8, "PBE0-D3(BJ)": 6.78, "r²SCAN-D4": 6.74, "B2GP-PLYP-D3(BJ)": 6.77, "CCSD(T)": 6.77}, "agreement": "They agree on its sign, and span 0.06 eV (1% of ωB97M-V's).", "of_which_eV": {"zero-point": 0.01, "spin–orbit": -0.01}}, "the_ion's_relaxation_from_the_neutral's_structure_in_ωB97M-V_eV": -0.08, "the_orbital_that_is_emptied_in_ωB97M-V": {"percent_on": {"Lu 6s": 60, "Lu 5d": 17, "I 5p": 7, "beyond the free atoms' filled and partly filled shells": 15}, "rms_radius_Å": 1.9, "without_that_electron_it_is_a": "singlet"}}, "attachment": {"vertical_electron_affinity": {"eV": {"ωB97M-V": 1.76, "PBE0-D3(BJ)": 1.58, "r²SCAN-D4": 1.46, "B2GP-PLYP-D3(BJ)": 1.62, "CCSD(T)": 1.76}, "agreement": "They agree on its sign, and span 0.30 eV (17% of ωB97M-V's).", "of_which_eV": {"spin–orbit": -0.01}}, "adiabatic_electron_affinity": {"eV": {"ωB97M-V": 2.02, "PBE0-D3(BJ)": 1.8, "r²SCAN-D4": 1.66, "B2GP-PLYP-D3(BJ)": 1.88, "CCSD(T)": 2.01}, "agreement": "They agree on its sign, and span 0.36 eV (18% of ωB97M-V's).", "of_which_eV": {"zero-point": 0.0, "spin–orbit": -0.02}}, "anion's_vertical_detachment_energy": {"eV": {"ωB97M-V": 2.03, "PBE0-D3(BJ)": 1.81, "r²SCAN-D4": 1.7, "B2GP-PLYP-D3(BJ)": 1.86, "CCSD(T)": 1.95}, "agreement": "They agree on its sign, and span 0.33 eV (16% of ωB97M-V's).", "of_which_eV": {"spin–orbit": -0.01}}, "the_ion's_relaxation_from_the_neutral's_structure_in_ωB97M-V_eV": -0.27, "the_extra_electron's_orbital_in_the_relaxed_anion_in_ωB97M-V": {"percent_on": {"Lu 6s": 65, "Lu 5d": 19, "I 5p": 6, "beyond the free atoms' filled and partly filled shells": 11}, "rms_radius_Å": 2.3, "without_that_electron_it_is_a": "doublet"}}, "breaking": {"a_threshold_is": "The least energy that an electron has to bring, for two parts at rest in their lowest forms. An ion can appear later than that, since no barrier or rate of breaking is calculated, and attachment happens only at the molecule's resonances, which aren't calculated either. A negative threshold means that the step gives out energy. To break a bond into neutrals or an ion pair, an electron usually has to excite the molecule first, which can take several eV more than the energy given. Only the breaks that are listed were calculated, and another, such as one within a ligand or the loss of H2 or HX, may need less.", "breaks": [{"parts": [{"species": "LuI", "name": "lutetium monoiodide", "spins": {"LuI": "singlet", "LuI⁺": "doublet", "LuI⁻": "doublet"}, "in_ωB97M-V_eV": {"adiabatic ionisation energy": 7.12, "adiabatic electron affinity": 0.3}}, {"species": "I", "name": "iodine atom", "spins": {"I": "doublet", "I⁺": "triplet", "I⁻": "singlet"}, "in_ωB97M-V_eV": {"adiabatic ionisation energy": 10.32, "adiabatic electron affinity": 2.92}}], "thresholds": [{"bond dissociation energy at 0 K": "LuI2 → LuI + I", "eV": {"ωB97M-V": 2.9, "PBE0-D3(BJ)": 3.22, "r²SCAN-D4": 3.47, "B2GP-PLYP-D3(BJ)": 3.0, "CCSD(T)": 2.97}, "agreement": "They agree on its sign, and span 0.57 eV (20% of ωB97M-V's).", "of_which_eV": {"zero-point": -0.01, "spin–orbit": -0.27}}, {"dissociative ionisation": "e⁻ + LuI2 → LuI⁺ + I + 2 e⁻", "eV": {"ωB97M-V": 10.03, "PBE0-D3(BJ)": 10.04, "r²SCAN-D4": 10.15, "B2GP-PLYP-D3(BJ)": 9.89, "CCSD(T)": 9.98}, "agreement": "They agree on its sign, and span 0.26 eV (3% of ωB97M-V's).", "of_which_eV": {"zero-point": -0.01, "spin–orbit": -0.27}, "dissociation_energy_of_LuI2⁺_into_these_in_ωB97M-V_eV": 3.22}, {"dissociative ionisation": "e⁻ + LuI2 → LuI + I⁺ + 2 e⁻", "eV": {"ωB97M-V": 13.23, "PBE0-D3(BJ)": 13.58, "r²SCAN-D4": 13.86, "B2GP-PLYP-D3(BJ)": 13.27, "CCSD(T)": 13.23}, "agreement": "They agree on its sign, and span 0.63 eV (5% of ωB97M-V's).", "of_which_eV": {"zero-point": -0.01, "spin–orbit": -0.48}, "dissociation_energy_of_LuI2⁺_into_these_in_ωB97M-V_eV": 6.43}, {"dissociative attachment": "e⁻ + LuI2 → LuI⁻ + I", "eV": {"ωB97M-V": 2.6, "PBE0-D3(BJ)": 2.66, "r²SCAN-D4": 2.77, "B2GP-PLYP-D3(BJ)": 2.67, "CCSD(T)": 2.47}, "agreement": "They agree on its sign, and span 0.30 eV (12% of ωB97M-V's).", "of_which_eV": {"zero-point": -0.01, "spin–orbit": -0.4}, "dissociation_energy_of_LuI2⁻_into_these_in_ωB97M-V_eV": 4.63}, {"dissociative attachment": "e⁻ + LuI2 → LuI + I⁻", "eV": {"ωB97M-V": -0.02, "PBE0-D3(BJ)": 0.25, "r²SCAN-D4": 0.47, "B2GP-PLYP-D3(BJ)": 0.09, "CCSD(T)": 0.03}, "agreement": "They leave its sign open, as one is within 0.05 eV of zero, and span 0.49 eV.", "of_which_eV": {"zero-point": -0.01, "spin–orbit": 0.04}, "dissociation_energy_of_LuI2⁻_into_these_in_ωB97M-V_eV": 2.0}, {"ion pair": "e⁻ + LuI2 → LuI⁺ + I⁻ + e⁻", "eV": {"ωB97M-V": 7.1, "PBE0-D3(BJ)": 7.07, "r²SCAN-D4": 7.14, "B2GP-PLYP-D3(BJ)": 6.98, "CCSD(T)": 7.04}, "agreement": "They agree on its sign, and span 0.16 eV (2% of ωB97M-V's).", "of_which_eV": {"zero-point": -0.01, "spin–orbit": 0.04}}]}], "notes": ["In ωB97M-V the lowest dissociative ionisation here is e⁻ + LuI2 → LuI⁺ + I + 2 e⁻, at 10.03 eV. It's the lowest in the other methods too.", "In ωB97M-V the lowest dissociative attachment here is e⁻ + LuI2 → LuI + I⁻, at -0.02 eV. It's the lowest in the other methods too."]}, "structures": [{"species": "LuI2", "spin": "doublet", "⟨S²⟩_in_ωB97M-V": 0.75, "in_ωB97X-D3(BJ)": {"parts": [{"part": "Lu", "count": 1, "Hirshfeld_charge_e": 0.49, "Hirshfeld_spin": 0.91}, {"part": "I", "count": 2, "distances_Å": {"Lu–I": 2.717}, "Hirshfeld_charge_e": -0.24, "Hirshfeld_spin": 0.04}], "angles_degrees": {"I–Lu–I": [142]}, "zero_point_energy_eV": 0.025, "harmonic_wavenumbers_cm⁻¹": "20 166 219", "atoms_Å": "Lu 0.000 0.000 0.000; I -2.526 -0.249 0.969; I 1.812 -1.264 -1.581"}}, {"species": "LuI2⁺", "spin": "singlet", "spins_relaxed": ["singlet", "triplet"], "starts_relaxed": {"by the learned potential": 22, "by DFT": 8}, "in_ωB97X-D3(BJ)": {"parts": [{"part": "Lu", "count": 1, "Hirshfeld_charge_e": 1.06}, {"part": "I", "count": 2, "distances_Å": {"Lu–I": 2.627}, "Hirshfeld_charge_e": -0.03}], "angles_degrees": {"I–Lu–I": [116]}, "zero_point_energy_eV": 0.031, "harmonic_wavenumbers_cm⁻¹": "42 217 248", "atoms_Å": "Lu 0.000 0.000 0.000; I -2.460 -0.712 0.586; I 1.309 -1.596 -1.623"}}, {"species": "LuI2⁻", "spin": "singlet", "spins_relaxed": ["singlet", "triplet"], "starts_relaxed": {"by the learned potential": 36, "by DFT": 11}, "in_ωB97X-D3(BJ)": {"parts": [{"part": "Lu", "count": 1, "Hirshfeld_charge_e": -0.12}, {"part": "I", "count": 2, "distances_Å": {"Lu–I": 2.813}, "Hirshfeld_charge_e": -0.44}], "angles_degrees": {"I–Lu–I": [180]}, "zero_point_energy_eV": 0.021, "harmonic_wavenumbers_cm⁻¹": "17 18 122 181", "atoms_Å": "Lu 0.000 0.000 0.000; I -0.608 1.278 2.431; I 0.601 -1.276 -2.433"}}], "notes_on_the_results": {"doubts": ["The spin–orbit shift, which is only rough for a transition metal's ions, is 0.48 eV for e⁻ + LuI2 → LuI + I⁺ + 2 e⁻ (and over 0.3 eV for 1 more threshold)."]}, "run_times": ["ωB97X-D3(BJ) relaxations of a neutral species, with its vibrations, and its single points in four functionals and with spin–orbit coupling, and its ions at that structure, its Hartree–Fock orbitals and its dipole in small fields, in PySCF (3 atoms): 802 s on 8 vCPUs (AMD EPYC).", "CCSD(T) in a quadruple-zeta basis, in PySCF, 3 runs (3 atoms): 94 to 527 s each on 8 vCPUs (AMD EPYC).", "search over the ions' shapes, conformers and spins, with the learned potential OrbMol-v2 (3 atoms): 19 s on 4 vCPUs (AMD EPYC).", "ωB97X-D3(BJ) relaxations of a cation, with its vibrations, and its single points in four functionals and with spin–orbit coupling, in PySCF (3 atoms): 616 s on 8 vCPUs (AMD EPYC).", "ωB97X-D3(BJ) relaxations of an anion, with its vibrations, and its single points in four functionals and with spin–orbit coupling, in PySCF (3 atoms): 839 s on 8 vCPUs (AMD EPYC).", "search over shapes, conformers and spins, with the learned potential OrbMol-v2 (2 atoms): 10 s on 4 vCPUs (AMD EPYC).", "ωB97X-D3(BJ) relaxations of a neutral species, with its vibrations, and its single points in four functionals and with spin–orbit coupling, and its ions at that structure, its Hartree–Fock orbitals and its dipole in small fields, in PySCF, 2 runs (1 to 2 atoms): 43 to 666 s each on 4 vCPUs (AMD EPYC).", "CCSD(T) in a quadruple-zeta basis, in PySCF, 6 runs (1 to 2 atoms): 11 to 367 s each on 4 vCPUs (AMD EPYC).", "ωB97X-D3(BJ) relaxations of a cation, with its vibrations, and its single points in four functionals and with spin–orbit coupling, in PySCF, 2 runs (1 to 2 atoms): 61 to 339 s each on 4 vCPUs (AMD EPYC).", "ωB97X-D3(BJ) relaxations of an anion, with its vibrations, and its single points in four functionals and with spin–orbit coupling, in PySCF, 2 runs (1 to 2 atoms): 39 to 812 s each on 4 vCPUs (AMD EPYC)."]}